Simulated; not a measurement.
{"formula": "HgPtAsO6", "space_group": "P-31c", "property": "magnetic ground state among collinear orders", "method": {"name": "r²SCAN", "program": "dft", "known_error": "On oxides and halides that come out as metals without a U in our tests, it told rightly whether a magnet has a net moment or is an antiferromagnet in 25 of 44, and gave moments to 32 of 38 that have no magnetic order. Its competing phases and elements may have used any of our builds. Put on one zero, their energies agreed within 0.13 meV per atom in nine of ten, but about one magnetic run in fifty ended in another state."}, "notes": ["The moments are spins alone, and a site's is that within a sphere whose radius is about 0.4 of its atom's shortest bond.", "The values with spin–orbit coupling rest on a further run, with no atom moved and the spins started along c. All the others leave it out.", "Without a U, r²SCAN can turn an insulating oxide or halide with moments into a metal.", "r²SCAN can give a metal moments that are too large, or that the real one lacks, and can choose the wrong order."], "caution": "Some of these results are doubtful; see the notes after them.", "values": {"magnetic_order": "ferromagnetic", "kind_of_order_is_decided_in_this_method": false, "net_moment_μB_per_formula_unit": 0.99, "magnetisation_T": 0.11, "site_moments_μB": {"Hg": 0.04, "Pt": 0.25, "O": 0.1}, "spin_polarisation_at_fermi_level_percent": -39, "with_spin_orbit": {"sizes_of_spin_moments_μB": {"Pt": 0.19}, "net_spin_moment_μB_per_formula_unit": 0.73}, "without_it_on_the_same_k_points": {"sizes_of_spin_moments_μB": {"Pt": 0.25}, "net_spin_moment_μB_per_formula_unit": 0.99}, "list_of_orders": [{"order": "spins opposed in half of the Pt–Pt pairs at 5.69 Å", "energy_meV_per_magnetic_atom": -0.1}, {"order": "spins opposed in all of the Pt–Pt pairs at 5.69 Å", "energy_meV_per_magnetic_atom": -0.1}, {"order": "parallel spins", "energy_meV_per_magnetic_atom": 0}, {"order": "no moments", "energy_meV_per_magnetic_atom": 29}]}, "structure": {"cell": {"a": 5.065, "c": 9.773}, "sites": [["Hg", "2b", 0, 0, 0], ["Pt", "2c", "1/3", "2/3", 0.25], ["As", "2d", "2/3", "1/3", 0.25], ["O", "12i", 0.0188, 0.3826, 0.6432]], "relaxed_in": "r²SCAN", "starting_structure": "a calculated one from the Alexandria database"}, "ground_state": {"method": "r²SCAN", "program": "dft", "energy_above_hull_meV_per_atom": 58}, "notes_on_the_results": {"notes": ["By their coarse meshes of k-points, the list's energies can be several meV off.", "The polarisation is averaged over about 0.1 eV, and is negative since it favours the minority spin.", "The magnetic order is undecided, since the lowest states are too close to rank with confidence. One of them has opposed spins and no net moment, and the values are for another.", "This is the lowest state found from nine collinear starts. The list's distances and energies, per Pt, are from rougher runs with fewer k-points, on the structure relaxed from parallel spins. The differences below zero are too small for those runs to tell, and the lowest had no final run.", "The majority spin has a gap of 1.74 eV, with the Fermi level within 0.05 eV of its lower edge.", "Spin–orbit coupling takes the ground state's density of states at the Fermi level from 0.20 to 0.43 per eV per atom."]}}